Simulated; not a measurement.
{"formula": "NaCu2(SeO4)2(OH)2", "space_group": "C2/m", "property": "refractive index and optical absorption", "method": {"name": "r²SCAN by independent particles, moved to HSE06's gap, without excitons, local fields, phonons or spin–orbit coupling", "program": "dft", "known_error": "We have no test on magnets, and in our tests on 54 other crystals with direct gaps over 1.2 eV, it missed the refractive index measured below the gap by 3% on average."}, "notes": ["HSE06 can hold up moments and open a false gap in a compound of more than divalent copper that is really a metal.", "The onsets share the error of HSE06's gap. In our tests on nine magnetic oxides of copper, HSE06's gap was always wider than the measured one, by 1.4 eV on average.", "Coordinates of k are in the reciprocal axes of the conventional cell.", "The remaining notes are on the crystal's structure and ground state.", "r²SCAN can choose the wrong magnetic order, or give one to a crystal that really has none."], "caution": "Some of these results are doubtful; see the notes after them.", "structure": {"cell": {"a": 9.378, "b": 6.237, "c": 7.801, "beta": 121.89}, "sites": [["Na", "2a", 0, 0, 0], ["Cu", "4f", 0.25, 0.25, 0.5], ["H", "4i", 0.2112, 0, 0.698], ["Se", "4i", 0.4151, 0, 0.1946], ["O", "4i", 0.1718, 0, 0.5538], ["O", "4i", 0.2759, 0, 0.9558], ["O", "4i", 0.3194, 0, 0.3201], ["O", "8j", 0.0364, 0.2813, 0.2493]], "relaxed_in": "r²SCAN", "starting_structure": "a calculated one from the Materials Project"}, "values": {"refractive_index_at_long_wavelengths": 2.01, "electronic_permittivity": 4.06, "refractive_index_at_589_nm": 2.36, "refractive_index_at_589_nm_by_polarisation": {"at 24° from c": 1.91, "at 54° from a": 2.24, "at 9° from b": 2.94}, "birefringence_at_long_wavelengths": 0.379, "birefringence_at_589_nm": 1.039, "abbe_number": null, "onset_of_direct_absorption_at_1_per_μm_eV": 2.25, "onset_above_band_gap_eV": 0.21, "onset_of_direct_absorption_at_10_per_μm_eV": 2.26, "direct_absorption_at_589_nm_per_μm": 0, "efficiency_of_an_ideal_solar_cell_0.5_μm_thick_by_direct_absorption_percent": 11.5}, "ground_state": {"method": "r²SCAN", "program": "dft", "energy_above_hull_meV_per_atom": 26, "magnetic_order": "ferromagnetic", "kind_of_order_is_decided_in_this_method": false}, "notes_on_the_results": {"notes": ["Every transition is moved up by 1.54 eV, which makes the least direct gap 2.25 eV, as in HSE06. The band gap in HSE06 is 2.03 eV, and without phonons nothing is absorbed between the two.", "The transition across r²SCAN's least direct gap, at a point near k = (0.12, 0.63, −0.37), is weak: its Kane energy 2|p|²/m is 0.10 eV, as a mean over polarisations. No transition at that point up to 3.0 eV higher has a mean Kane energy of 1 eV. But absorption is strong just above that gap, so the transition across the least direct gap doesn't describe the edge.", "Up to 9 eV, the mean ε₂, smoothed by 0.1 eV, has 5 peaks, of which the lowest in energy and the most prominent are 3.1 at 2.3 eV, 2.7 at 3.1 eV, 2.7 at 4.1 eV and 2.5 at 6.4 eV.", "The mean index doesn't rise from 656 nm to 486, where it is 2.20 and 1.83, so it has no Abbe number.", "The mean indices, the absorption, its onsets and the efficiency are from n and k averaged over the three principal polarisations, whose permittivities are the eigenvalues of the complex tensor. The electronic permittivity is the mean of those eigenvalues in the static limit, and so needn't be the mean index squared.", "Sunlight (AM1.5G) offers 13.8 mA/cm² above the band gap of 2.03 eV, of which a film 500 nm thick on a mirror, with no reflection at its front, absorbs 7.3 by direct transitions. With only the radiative loss of a perfect absorber with that gap, a film's efficiency would be 11.5%. That is as uncertain as the absorption near the edge.", "The shift exceeds the gap that it corrects, so the strength of the absorption near the edge is uncertain. Where that absorption is strong, the index is uncertain too, even at long wavelengths. In a magnet one shift for all transitions is crude, and those within an ion's own shell, which colour many such crystals, are missing. Its magnetic order, with its orbitals, has less symmetry than the given structure, and so adds to any difference between polarisations. Domains, or warmth, would average that part out. Local fields, which are strong in a molecule or a molecular ion, would lower the index most along its bonds, and can halve the birefringence.", "The remaining notes are on the crystal's structure and ground state.", "The magnetic order is undecided, since an order that lay near or below parallel spins in rougher runs has no final run on this structure.", "A distortion to a lower symmetry strains the crystal by up to 1.2% and shifts atoms by up to 0.06 Å, which is averaged out in the structure that is given.", "Without a U, the gap in r²SCAN of a compound with moments on an open d shell can be several times too narrow."]}, "run_times": {"this_property": ["HSE06 single point with band energies (17 atoms, 48 k-points, bands at 8 k-points, spin-polarised): 95 s on 16 vCPUs (Intel Xeon).", "PBEsol+U single point (17 atoms, 18 k-points, spin-polarised): 10 s on 4 vCPUs (Intel Xeon).", "PBEsol+U single point (17 atoms, 18 k-points, spin-polarised): 15 s on 16 vCPUs (Intel Xeon).", "PBEsol+U search for the lowest filling of the orbitals (17 atoms, 18 k-points, spin-polarised, light settings): 16 s on 4 vCPUs (Intel Xeon).", "HSE06 single point with band energies (17 atoms, 48 k-points, bands at 8 k-points, spin-polarised): 6.8 min on 16 vCPUs (Intel Xeon).", "r²SCAN single point with independent-particle optics, 2 runs (17 atoms, 210 k-points, spin-polarised): 5.6 min (1 k-point for the optics, 22 empty bands) and 55 min (46 empty bands, k·p interpolation between the k-points) on 4 vCPUs (Intel Xeon).", "Together these used 6.3 vCPU-hours."]}}